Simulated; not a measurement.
{"conductor": "Cu (fcc)", "boundary": "Σ17 (410)[001] symmetric tilt boundary", "disorientation_deg": 28.1, "guest": "N", "series": ["The resistance that guests add to the Σ17 (410)[001] symmetric tilt boundary of Cu (fcc)", "The resistance that N adds to conductors' grain boundaries"], "method": "Landauer transmission at zero bias between two semi-infinite perfect crystals, from plane-wave PAW DFT in our DFT code, in r²SCAN, PBEsol and LAK (the meta-GGA of Lebeda, Aschebrock and Kümmel), all on one structure. The junction's potential comes from a slab of 112 atoms, with about 15 Å or more of each crystal, k-points that span 38 Å or more, a Gaussian smearing of 0.1 eV and no search for lower electronic states. Each crystal's potential comes from a bulk run of its own. The plane waves fade out smoothly around 510 eV in r²SCAN, 480 eV in PBEsol and 570 eV in LAK. The conductance per area, G, is averaged over the electrons' energies at 300 K, with the atoms at rest, and is summed over 585 inequivalent k-points in r²SCAN, which the program refined. With G₁ and G₂ the perfect crystals' ballistic conductances, the specific resistance is 1/G − (1/G₁ + 1/G₂)/2, a formula that takes the arriving electrons' directions to be randomised. 1 fΩ m² is 10⁻¹⁵ Ω m². Those sizes and methods are of the cell with 3.79 guests per nm². The clean boundary has the same cutoffs, in its own repeat.", "structure_found_by": "The clean boundary is flat, ordered and at 0 K. 1,750 trials on interatomic potentials, ranked by the learned potential PET-MAD, proposed its forms. r²SCAN relaxed the best in a periodic bicrystal, whose boundaries are about 12 Å apart, and this is the lowest that ended soundly, or the simplest that ties with it. It was then set between two perfect crystals at r²SCAN's lattice, which were held at the offset of that bicrystal's grains, and r²SCAN relaxed the 18 Å between them again, in a slab with about 7 Å or more of each. At 1.26 guests per nm², a learned potential proposed the guest's sites, r²SCAN relaxed 6 of them, and the lowest sound one was taken. Each denser cell starts from that site in a smaller repeat, with no new search, so it needn't be the lowest form at its coverage, and whether it would form wasn't calculated. Every cell was relaxed as a bicrystal with guests at one of its two boundaries, whose grains could part and slide, and then between perfect crystals as the clean one was. The guests are an ordered array, and not a random one. The dilute guest had no moment over 0.1 μB, so no cell has spin.", "tests": "On 15 ordered grain boundaries in 11 conductors, 25 Å of each crystal in the slab changed the resistance by at most 0.5%. Relaxing a region about 10 Å thicker around each of those boundaries changed its resistance by at most 2%. As a second code, SIESTA with TBtrans repeated 200 of our smaller ordered boundaries in PBEsol, on the same structures and by the same formula. Of those, 95 had a guest, and 183 were drawn at random. It gave no result on 2 more. Our DFT code's whole resistance differed from SIESTA's by a median 1.3%, and by at most 20%. In seven null tests, in which the guest was the host's own atom in a shaken supercell, the resistance came within 1.5% of the clean boundary's, and our margin for a real change is twice that. Without the refined run, what the guests add in the main method moved by a median 0.2% of the clean boundary's resistance, and by at most 3%, in 51 cells of 19 cases. A null test at copper's coherent twin was then 3.6% off, so without that run the margin is 7% at a boundary that reflects under a tenth.", "lab_check": "We found no usable measurement of what a known amount of an impurity adds to a boundary's resistance. On elemental metals' clean boundaries this method missed its lab check, as in earlier studies, since real polycrystals resisted up to several times as much.", "the_dilute_site": {"about": "In r²SCAN, PBEsol and RPBE, on r²SCAN's structures, scaled to each method's lattice, at a fixed length and at 0 K. A negative energy favours the boundary over the guest's lowest site in the bulk. In 20 tests, twice the area moved such an energy by about 0.04 eV on average (3 to 6% of the mean size), and by 0.2 eV at most. The lab check above isn't of these energies.", "sort": "an added atom", "distance_from_the_boundary's_plane_A": 0.2, "segregation_energy_eV": {"r²SCAN": -1.07, "PBEsol": -1.02, "RPBE": -0.84}}, "by_coverage": [{"guests_per_nm2": 1.26, "guests'_spacing_along_their_rows_and_between_those_A": [9.1, 8.7], "doubts": ["Some of these results are doubtful; see the notes after them."], "results": {"r²SCAN": {"specific_resistance_fOhm_m2": 0.313, "conductance_per_fOhm_m2": 0.8382, "perfect_crystal's_ballistic_conductance_per_fOhm_m2": 1.14, "percent_of_channels_reflected": 26.2, "program's_estimate_of_the_k_sum's_error_in_the_conductance_percent": 0.6}, "PBEsol": {"specific_resistance_fOhm_m2": 0.309, "conductance_per_fOhm_m2": 0.8425, "perfect_crystal's_ballistic_conductance_per_fOhm_m2": 1.14, "percent_of_channels_reflected": 26.0, "program's_estimate_of_the_k_sum's_error_in_the_conductance_percent": 0.7}, "LAK": {"specific_resistance_fOhm_m2": 0.318, "conductance_per_fOhm_m2": 0.8331, "perfect_crystal's_ballistic_conductance_per_fOhm_m2": 1.13, "percent_of_channels_reflected": 26.5, "program's_estimate_of_the_k_sum's_error_in_the_conductance_percent": 0.6}}, "clean_boundary's_specific_resistance_fOhm_m2": {"r²SCAN": 0.129, "PBEsol": 0.128, "LAK": 0.133}, "added_resistance_fOhm_m2": {"r²SCAN": 0.184, "PBEsol": 0.181, "LAK": 0.185}, "added_as_percent_of_the_clean": {"r²SCAN": 142, "PBEsol": 141, "LAK": 139}, "agreement": "All 3 methods with a value have it raise the resistance, by 139% to 142%.", "in_r²SCAN": {"guest's_neighbours_within_1.25_times_its_shortest_bonds_A": {"Cu": [1.92, 1.97, 1.99, 1.99, 2.01, 2.1]}, "widening_over_the_clean_boundary_A": 0.07, "grains'_slide_from_the_start_A": 0.05, "largest_change_in_a_distance_under_3.5_A_from_the_start_A": 0.1, "guest's_Bader_charge_e": -1.25}, "notes_on_the_results": {"doubts": ["In r²SCAN and PBEsol and LAK this cell or the clean one lacks the second, refined self-consistent run, so their difference is less sure."]}}, {"guests_per_nm2": 3.79, "guests'_spacing_along_their_rows_and_between_those_A": [3.6, 7.4], "doubts": ["Some of these results are doubtful; see the notes after them."], "results": {"r²SCAN": {"specific_resistance_fOhm_m2": 0.652, "conductance_per_fOhm_m2": 0.6532, "perfect_crystal's_ballistic_conductance_per_fOhm_m2": 1.14, "percent_of_channels_reflected": 42.6, "program's_estimate_of_the_k_sum's_error_in_the_conductance_percent": 0.5}, "PBEsol": {"specific_resistance_fOhm_m2": 0.632, "conductance_per_fOhm_m2": 0.6626, "perfect_crystal's_ballistic_conductance_per_fOhm_m2": 1.14, "percent_of_channels_reflected": 41.9, "program's_estimate_of_the_k_sum's_error_in_the_conductance_percent": 0.5}, "LAK": {"specific_resistance_fOhm_m2": 0.67, "conductance_per_fOhm_m2": 0.6442, "perfect_crystal's_ballistic_conductance_per_fOhm_m2": 1.13, "percent_of_channels_reflected": 43.2, "program's_estimate_of_the_k_sum's_error_in_the_conductance_percent": 0.6}}, "clean_boundary's_specific_resistance_fOhm_m2": {"r²SCAN": 0.129, "PBEsol": 0.128, "LAK": 0.133}, "added_resistance_fOhm_m2": {"r²SCAN": 0.523, "PBEsol": 0.504, "LAK": 0.537}, "added_as_percent_of_the_clean": {"r²SCAN": 405, "PBEsol": 394, "LAK": 403}, "agreement": "All 3 methods with a value have it raise the resistance, by 394% to 405%.", "in_r²SCAN": {"guest's_neighbours_within_1.25_times_its_shortest_bonds_A": {"Cu": [1.87, 1.87, 1.93, 2.01, 2.03, 2.18]}, "widening_over_the_clean_boundary_A": 0.2, "grains'_slide_from_the_start_A": 0.11, "largest_change_in_a_distance_under_3.5_A_from_the_start_A": 0.22, "guest's_Bader_charge_e": -1.26}, "notes_on_the_results": {"doubts": ["In r²SCAN and PBEsol and LAK this cell or the clean one lacks the second, refined self-consistent run, so their difference is less sure."]}}], "the_boundary": {"about": "In r²SCAN, for the clean boundary in the periodic bicrystal. A bond joins atoms within 3.05 Å. An atom is disturbed if its neighbours lie, as a root mean square, over a tenth of the shortest bond from their places in either grain.", "lattice_constants_A": [3.576, 3.576, 3.576], "energy_J_m2": 0.984, "excess_volume_A3_per_A2": 0.25, "repeat's_area_A2": 26.4, "the_boundary's_plane_is": "a mirror", "disturbed_atoms_per_nm2": 26.6, "net_bonds_missing_per_nm2": 11.4, "shortest_distances_A": {"bicrystal": {"Cu–Cu": 2.31}, "bulk": {"Cu–Cu": 2.53}}}, "structure_at_3.79_guests_per_nm2": {"guest's_place_among_the_atoms_between_counted_from_0": 22, "repeat_in_the_plane_A": [[3.5757, 0.0, 0.0], [-1.7878, 7.3714, 0.0]], "lower_crystal": {"fills_the_heights_below_A": 2.955, "vectors_A": [[-3.5757, 0.0, 0.0], [-1.7878, -7.3714, 0.0], [-1.7878, -1.7344, 0.4336]], "atoms_A": [["Cu", 1.791, 2.819, 6.207]]}, "atoms_between_A": [["Cu", 0.003, 0.221, 3.179], ["Cu", 0.003, 5.858, 3.605], ["Cu", 1.791, 4.127, 4.037], ["Cu", 0.003, 2.393, 4.475], ["Cu", 1.791, 0.657, 4.909], ["Cu", 1.791, 6.294, 5.348], ["Cu", 0.003, 4.564, 5.778], ["Cu", 1.791, 2.829, 6.2], ["Cu", 0.003, 1.093, 6.646], ["Cu", 0.003, 6.736, 7.083], ["Cu", 1.791, 4.996, 7.521], ["Cu", 0.003, 3.265, 7.94], ["Cu", 1.791, 1.548, 8.374], ["Cu", 1.791, 7.18, 8.818], ["Cu", 0.003, 5.412, 9.242], ["Cu", 1.791, 3.679, 9.691], ["Cu", 0.003, 2.035, 10.125], ["Cu", 1.791, 0.258, 10.521], ["Cu", 1.791, 5.857, 10.893], ["Cu", 0.003, 4.186, 11.763], ["Cu", 1.791, 2.366, 12.077], ["Cu", 0.003, 0.647, 12.085], ["N", 1.791, 4.363, 12.269], ["Cu", 1.79, 5.964, 13.354], ["Cu", 1.79, 0.341, 13.683], ["Cu", 0.003, 2.077, 14.038], ["Cu", 1.79, 3.764, 14.369], ["Cu", 0.003, 5.534, 14.999], ["Cu", 1.79, 7.291, 15.399], ["Cu", 1.79, 1.676, 15.796], ["Cu", 0.003, 3.365, 16.194], ["Cu", 1.79, 5.076, 16.642], ["Cu", 0.003, 6.859, 17.118], ["Cu", 0.003, 1.215, 17.54], ["Cu", 1.791, 2.938, 17.975], ["Cu", 0.003, 4.667, 18.383], ["Cu", 1.79, 6.399, 18.826], ["Cu", 1.79, 0.772, 19.275], ["Cu", 0.003, 2.508, 19.704], ["Cu", 1.79, 4.239, 20.137], ["Cu", 0.003, 5.967, 20.567], ["Cu", 0.003, 0.331, 20.997]], "upper_crystal": {"fills_the_heights_above_A": 21.222, "vectors_A": [[3.5757, 0.0, 0.0], [1.7878, 7.3714, 0.0], [1.7878, 1.7344, 0.4336]], "atoms_A": [["Cu", 0.003, 4.666, 18.403]]}}, "run_times": ["r²SCAN relaxation between two leads, in our DFT code (73 atoms): 11 s on one H200.", "r²SCAN relaxation of a bicrystal and its third vector, in our DFT code, 2 runs (162 to 163 atoms): 40 to 339 s each on 32 vCPUs (AMD EPYC, Intel Xeon).", "r²SCAN relaxation between two leads, in our DFT code, 2 runs (74 to 220 atoms): 167 to 743 s each on 32 vCPUs (AMD EPYC 9755).", "r²SCAN transmission in our DFT code, 2 runs (111 to 334 atoms): 100 to 355 s each on one H100.", "PBEsol transmission in our DFT code, 2 runs (111 to 334 atoms): 83 to 335 s each on one H100.", "LAK transmission in our DFT code, 2 runs (111 to 334 atoms): 75 to 349 s each on one H100.", "r²SCAN relaxation of a bicrystal and its third vector, in our DFT code, 2 runs (54 to 55 atoms): 53 to 285 s each on 16 vCPUs (AMD EPYC 9755, Intel Xeon).", "r²SCAN transmission in our DFT code (112 atoms): 975 s on 32 vCPUs (AMD EPYC).", "PBEsol transmission in our DFT code (112 atoms): 1,664 s on 32 vCPUs (Intel Xeon).", "LAK transmission in our DFT code (112 atoms): 1,286 s on 32 vCPUs (AMD EPYC 9755)."]}